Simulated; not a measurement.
{"formula": "Zr5Co2Cu", "space_group": "I4/mcm", "property": "orbital make-up of the electronic states", "method": {"name": "r²SCAN, with Löwdin's projections of the states", "program": "our DFT code", "known_error": "In our tests on 61 crystals, our DFT code and VASP agreed within 0.05 eV on a centre and 1 point on a share nine times in ten, but another choice of orbitals often changes a share by 10 to 60% of itself, and typically moves a centre by 0.1 eV, or by 0.3 for an early metal's d and 0.7 for a metal's p."}, "notes": ["Our DFT code projects the states on free atoms' orbitals, made orthogonal by Löwdin's method, and our own script averages over energy, so counts and shares are approximate.", "A shell's centre is the mean energy of the middle 80% of its filled states, over all its element's atoms, and its marks are the means around their 10% and 90% points. Its count includes its share of the bonds, so a formally empty shell has one too.", "Energies are from the Fermi level, and states are counted down to −12 eV, or −17 for Zr 4d. A shell may have gaps between its marks, so its centre is a mean and needn't be a level. Weight in a distant band can pull a mark far out, and the centre too.", "Densities of states are of both spins, and are converged to about 5%, except beside narrow peaks and in dips. Those at the Fermi level are averaged over about 0.1 eV, so beside a steep edge they take in its tail.", "The rest of the states lies in shells that aren't named, such as most elements' outer s, or in no orbital, as between the atoms. Most metals' empty p shells aren't projected on, so their neighbours' counts and shares take in part of that weight.", "The remaining notes are on the crystal's structure and ground state.", "r²SCAN puts the magnetic metals Cr, Fe and Co too low in energy beside many of their compounds, so one that has been made can seem unstable, most of all where that element is among its competing phases."], "caution": "The crystal's structure or ground state is in some doubt; see the notes after the results.", "values": {"filled_shells": {"Zr 4d": {"electrons_per_atom": 3.2, "centre_eV": -1.98, "lower_mark_eV": -3.9, "upper_mark_eV": -0.4}, "Co 3d": {"electrons_per_atom": 7.8, "centre_eV": -2.18, "lower_mark_eV": -3.2, "upper_mark_eV": -1.0}, "Cu 3d": {"electrons_per_atom": 9.6, "centre_eV": -3.47, "lower_mark_eV": -3.8, "upper_mark_eV": -2.6}}, "states_at_the_fermi_level_per_eV_per_atom": 0.69, "mean_states_per_eV_per_atom_in_ranges_from_the_fermi_level": {"−1.5 to 0 eV": 0.95, "−0.3 to 0 eV": 0.73, "0 to 0.3 eV": 0.98, "0 to 1.5 eV": 1.16}, "shares_at_the_fermi_level_percent": {"Zr 4d": 62, "Co 3d": 21, "Cu 3d": 2, "the rest": 15}, "states_at_the_fermi_level_per_eV_per_atom_of_its_element": {"Zr 4d": 0.68, "Co 3d": 0.58, "Cu 3d": 0.092}}, "structure": {"cell": {"a": 7.287, "c": 11.03}, "sites": [["Zr", "4c", 0, 0, 0], ["Zr", "16l", 0.1564, 0.6564, 0.1433], ["Co", "8h", 0.3693, 0.8693, 0], ["Cu", "4a", 0, 0, 0.25]], "relaxed_in": "r²SCAN", "starting_structure": "a calculated one from the Alexandria database"}, "ground_state": {"method": "r²SCAN", "program": "our DFT code", "energy_above_hull_meV_per_atom": 81, "magnetic_order": "antiferromagnetic"}, "notes_on_the_results": {"notes": ["Within 1.5 eV of the Fermi level the density of states, per eV and atom and averaged over about 0.1 eV, is highest (1.48) at +0.90 eV. Within 1.5 eV of the Fermi level it is lowest (0.64) at −0.05 eV.", "The remaining notes are on the crystal's structure and ground state.", "DFT often gives a metal weak moments that the real one lacks, so this one's may not be real."]}, "run_times": {"this_property": ["Our DFT code, r²SCAN single point with density of states, 2 runs (32 atoms, 100 k-points, 486-point k-mesh for the density of states, spin-polarised): 6.0 to 7.8 min each on 16 vCPUs (Intel Xeon)."]}}